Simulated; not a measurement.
{"formula": "PtSiSb", "space_group": "Pbca", "property": "point defect", "of": {"defect": "N on Sb's site"}, "method": {"name": "HSE06 supercell at one k-point, with the atoms held where r²SCAN left them after a search in PBEsol, and corrected for its size", "program": "VASP 6.6.1, with our DFT code for the band gap and the permittivities, our DFT code for the step to the valence-band top, and pydefect 0.10.1 for the correction", "known_error": "This sort of defect wasn't checked systematically, but donors' levels deeper than 0.1 eV were 0.3 eV from measured ones on average, and anion vacancies' 0.5 eV. Any check of this hybrid's levels against measurement, here or in the notes, used r²SCAN's step from the supercell's highest filled level to the valence-band top. None was repeated with the hybrid's own step, which is used here. That step is calculated in our DFT code, and is taken to be the same in VASP."}, "notes": ["Charges from +2 to −2 were calculated, in a supercell of 96 atoms whose images lie 12.8 Å apart. There, at one mean-value k-point, away from Γ, VASP relaxed 17 defect structures with PBEsol, and then, with r²SCAN, the best at each charge that the defect held. A relaxation stops, often at its first step in the second functional, once it is predicted to gain under 4 meV more in the first or 8 meV in the second, and that gain is counted. One that runs out of steps may have up to 50 meV left. The size correction (after Kumagai and Oba) uses a static permittivity of 27 to 30 by axis, from our DFT code's perturbation theory with r²SCAN. That functional gives this crystal a direct gap of only 0.39 eV, so the permittivity is a rough one, from a coarse k-mesh that avoids the points of high symmetry.", "An electron that might trap itself beside it wasn't sought. Only the nearest neighbours are listed, so longer bonds may be left out."], "caution": "Some of these results are doubtful; see the notes after them.", "values": {"host_band_gap_eV": 0.38, "stable_charges": [0, -1, -2], "transition_levels": [{"charges": "0/-1", "above_valence_band_eV": null, "below_conduction_band_eV": null}, {"charges": "-1/-2", "above_valence_band_eV": 0.34, "below_conduction_band_eV": 0.05}]}, "structure": {"cell": {"a": 6.358, "b": 6.375, "c": 11.552}, "sites": [["Pt", "8c", 0.0114, 0.1188, 0.1064], ["Si", "8c", 0.1449, 0.7344, 0.5739], ["Sb", "8c", 0.1161, 0.0066, 0.3271]], "relaxed_in": "r²SCAN", "starting_structure": "a measured one from the Crystallography Open Database"}, "ground_state": {"method": "r²SCAN", "program": "our DFT code", "energy_above_hull_meV_per_atom": 0, "magnetic_order": "none"}, "notes_on_the_results": {"notes": ["VASP then ran HSE06 on three of the defect's structures and on the perfect cell, with the atoms held. Those are the states that were stable in r²SCAN or might become so, and the hybrid hasn't tested any other charge. The valence-band top is the perfect cell's highest level, moved by HSE06's own step from its k-point to the true top, and the gap of 0.4 eV is HSE06's by our DFT code. These values leave out spin–orbit coupling, which widens the ground state's gap by 0.02 eV. The step from the perfect cell's highest filled level to the valence-band top is 0.26 eV, by two HSE06 runs in our DFT code on r²SCAN's structures: the perfect supercell at its one k-point, and the crystal's own cell on a k-mesh. Having only one k-point shifts that level, usually downwards through the exact exchange, and counting the step from it cancels that error.", "A carrier that is widely spread in r²SCAN isn't shown to be localised in the hybrid. In so small a cell its exchange with itself and the size correction then make its level too deep, so that isn't settled. In our tests such acceptors came out 0.15 to 0.35 eV deeper than measured.", "As the Fermi level rises through the gap, the defect's charge goes from 0 to −1, then −2. (0/−1) isn't settled, and came out 0.14 eV above the valence-band top and 0.24 eV below the conduction-band bottom. (−1/−2) lies 0.34 eV above the valence-band top and 0.05 eV below the conduction-band bottom. No positive state was found to be stable in the gap.", "Counting from the valence-band top, the study from r²SCAN's energies, in the same gap, has (0/−1) not settled.", "At a charge of 0, it has 2 Si at 1.79 Å and 2 Pt at 2.63 to 2.77 Å, where Sb had 1 Si at 2.61 Å and 3 Pt at 2.72 Å (of which 1 Pt is now 3.73 Å away), and lies 1.0 Å off the site, and one Si atom has moved 0.9 Å towards the defect's site. At a charge of −1, with one unpaired electron, it has 2 Si at 1.78 Å and 2 Pt at 2.55 to 2.85 Å, where Sb had 1 Si at 2.61 Å and 3 Pt at 2.72 Å (of which 1 Pt is now 3.72 Å away), and lies 1.0 Å off the site, and one Si atom has moved 0.9 Å towards the defect's site. At a charge of −2, it has 2 Si at 1.78 Å and 2 Pt at 2.69 Å, where Sb had 1 Si at 2.61 Å and 3 Pt at 2.72 Å (of which 1 Pt is now 3.74 Å away), and lies 1.0 Å off the site, and one Si atom has moved 0.8 Å towards the defect's site.", "That near the conduction-band bottom, and at so high a charge, (−1/−2) may not lie in the gap at all, given the error of the correction for the cell's size.", "The remaining notes are on the crystal's structure and ground state.", "The ground state's band edges weren't searched for again with spin–orbit coupling, so its gap with that may be too wide.", "Without spin–orbit coupling, a narrow gap in r²SCAN of a compound of Sb, Te, Hg or Tl can be too wide as well as too narrow."]}, "run_times": {"this_property": ["Our DFT code, r²SCAN single point (24 atoms, 18 k-points): 10 s on 4 vCPUs (AMD EPYC).", "Our DFT code, HSE06 single point with band energies, 3 runs (24 atoms, 54 k-points): from 5.7 min (bands at 14 k-points) to 9.5 min (bands at 15 k-points) on 32 vCPUs (AMD EPYC), summing to 22 min.", "Our DFT code, r²SCAN single point with band energies (24 atoms, 75 k-points, bands at 4 k-points): 38 s on 4 vCPUs (AMD EPYC).", "Our DFT code, r²SCAN DFPT permittivity and Born charges with their ground state (24 atoms, 18 k-points): 25 min on 4 vCPUs (AMD EPYC).", "Our DFT code, r²SCAN DFPT Γ-point phonons with their ground state (24 atoms, 18 k-points): 31 min on 16 vCPUs (AMD EPYC).", "pydefect, finite-size charge corrections, 18 runs: 2 to 3 s each on 4 vCPUs, summing to 43 s.", "Our DFT code, HSE06 single point of the perfect supercell for the step to the valence-band top (96 atoms, 1 k-point): 72 s on 16 vCPUs (Intel Xeon).", "Our DFT code, HSE06 single point with band edges for the step to the valence-band top (24 atoms, 48 k-points): 58 s on 16 vCPUs (Intel Xeon).", "Its runs, timed or not, include those on the perfect crystal, and the semilocal search for the defect's structures."]}}